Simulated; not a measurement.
{"series": "Metals through monolayer 1T-ZrS₂ with no defect", "what_changes": "the metal", "about": "These values are gathered from the members' own records, and the series may have further members that aren't given here. A pair of members is compared in the methods that have both. The methods disagree on it if two put it in opposite orders, each by more than any stated margin, and it's otherwise too close to tell if one is within that margin. Signs are counted likewise. A percentage is null where the mean size is within the margin. Agreement between methods doesn't show that they're right.", "quantities": [{"quantity": "the barrier for one neutral atom to pass through, from where it lands on the upper face (0 where it falls into the opening; a low one can hide a deep trap, as it leaves out the energy to get away), in eV", "methods_and_checks": ["Plane-wave PAW DFT in our DFT code, on a neutral, free-standing sheet. r²SCAN+rVV10 (in TaS₂ and NbS₂, rev-vdW-DF2) relaxed the minima and paths, which the learned potential PET-MAD-S 1.6 proposed, and the other functionals are single points at its structures. The barriers are unchecked, as we found no measured one for a metal's passage through a known opening. Against related measurements, mostly on supported sheets or bulk crystals, r²SCAN+rVV10 missed two of our marks. Taking a top under the free atom's energy plus 0.3 eV as passable, it gave 4 of 5 reported outcomes (3 of them inferred with DFT's help), but not the only one that was blocked, Au at bilayer silica. For K on graphene it gave a binding 46% (0.46 eV) stronger, and a height just over 7% lower, than those on graphite, against marks of 25% and 7%. It met our marks on 6 bond lengths in graphene's holes (1.2% off on average; 4 are EXAFS fits of N-doped carbon powders) and on adatoms' sites and magnetism (5 of 6 right, but not Co's site). The search can miss a lower path or minimum. A second one, with other random starts and twice the effort, moved 5 of 58 random cases' barriers by over 0.1 eV: one down by 0.4 eV (53%), and four up by 8 to 14%. Another learned potential led DFT to a barrier over 0.1 eV lower in 2 of 27 (by 4 to 5%), and to such a deeper minimum in 1 of 28 (by 7% of its binding). Cells about twice as large moved 10 barriers by 0.05 eV on average (1.5% of their mean, but 45% of the smallest), and their binding energies by up to 7%, though the cases that depend most on the k-mesh weren't among them. In 4 cases VASP, on the same structures, differed by up to 0.02 eV in the barrier (at most 8%) and up to 0.13 eV in the binding energy (29% of that one)."], "members": [{"member": "Li", "note": "The finer k-mesh moved r²SCAN+rVV10's barrier from 3.42 to 3.70 eV, so it probably depends on the cell's size too. On that mesh the guest leaves a band partly filled, which at this coverage costs an energy that a lone atom wouldn't pay.", "r²SCAN+rVV10": 3.7, "HSE06+rVV10": 3.63, "rev-vdW-DF2": 3.38, "RPBE": 3.28}, {"member": "Na", "note": "The finer k-mesh moved r²SCAN+rVV10's barrier from 4.40 to 4.80 eV, so it probably depends on the cell's size too. On that mesh the guest leaves a band partly filled, which at this coverage costs an energy that a lone atom wouldn't pay.", "r²SCAN+rVV10": 4.8, "HSE06+rVV10": 4.84, "rev-vdW-DF2": 4.44, "RPBE": 4.26}, {"member": "Mg", "note": "The finer k-mesh moved r²SCAN+rVV10's binding energy from 2.25 to 2.00 eV, so it probably depends on the cell's size too. On that mesh the guest leaves a band partly filled, which at this coverage costs an energy that a lone atom wouldn't pay. The finer k-mesh moved r²SCAN+rVV10's barrier from 3.38 to 3.71 eV, so it probably depends on the cell's size too. On that mesh the guest leaves a band partly filled, which at this coverage costs an energy that a lone atom wouldn't pay.", "r²SCAN+rVV10": 3.71, "HSE06+rVV10": 3.58, "rev-vdW-DF2": 3.37, "RPBE": 3.13}, {"member": "Al", "note": "The finer k-mesh moved r²SCAN+rVV10's barrier from 2.57 to 2.88 eV, so it probably depends on the cell's size too. On that mesh the guest leaves a band partly filled, which at this coverage costs an energy that a lone atom wouldn't pay.", "r²SCAN+rVV10": 2.88, "HSE06+rVV10": 2.69, "rev-vdW-DF2": 2.55, "RPBE": 2.44}, {"member": "K", "note": "The finer k-mesh moved r²SCAN+rVV10's barrier from 5.86 to 6.33 eV, so it probably depends on the cell's size too. On that mesh the guest leaves a band partly filled, which at this coverage costs an energy that a lone atom wouldn't pay.", "r²SCAN+rVV10": 6.33, "HSE06+rVV10": 6.39, "rev-vdW-DF2": 5.8, "RPBE": 5.56}, {"member": "Ca", "note": "In r²SCAN+rVV10 the cell's moment is 2 μB at the upper landing and 0 at the top, so the barrier assumes that the spin changes freely on the way. The finer k-mesh moved r²SCAN+rVV10's barrier from 4.43 to 4.82 eV, so it probably depends on the cell's size too. On that mesh the guest leaves a band partly filled, which at this coverage costs an energy that a lone atom wouldn't pay.", "r²SCAN+rVV10": 4.82, "HSE06+rVV10": 4.76, "rev-vdW-DF2": 4.37, "RPBE": 4.29}, {"member": "Sc", "note": "In r²SCAN+rVV10 the cell's moment is 3 μB at the upper landing and 1 at the top, so the barrier assumes that the spin changes freely on the way. The finer k-mesh moved r²SCAN+rVV10's binding energy from 5.36 to 4.83 eV, so it probably depends on the cell's size too. On that mesh the guest leaves a band partly filled, which at this coverage costs an energy that a lone atom wouldn't pay.", "r²SCAN+rVV10": 2.94, "HSE06+rVV10": 2.79, "rev-vdW-DF2": 2.61, "RPBE": 2.53}, {"member": "Ti", "note": "In r²SCAN+rVV10 the cell's moment is 2 μB at the upper landing and 0 at the top, so the barrier assumes that the spin changes freely on the way. The finer k-mesh moved r²SCAN+rVV10's binding energy from 4.95 to 4.59 eV, so it probably depends on the cell's size too. On that mesh the guest leaves a band partly filled, which at this coverage costs an energy that a lone atom wouldn't pay.", "r²SCAN+rVV10": 2.89, "HSE06+rVV10": 2.87, "rev-vdW-DF2": 2.46, "RPBE": 2.48}, {"member": "V", "note": "In r²SCAN+rVV10 the cell's moment is 1 μB at the upper landing and 3 at the top, so the barrier assumes that the spin changes freely on the way. The finer k-mesh moved r²SCAN+rVV10's binding energy from 4.19 to 3.76 eV, so it probably depends on the cell's size too. On that mesh the guest leaves a band partly filled, which at this coverage costs an energy that a lone atom wouldn't pay.", "r²SCAN+rVV10": 2.59, "HSE06+rVV10": 2.67, "rev-vdW-DF2": 2.24, "RPBE": 2.16}, {"member": "Cr", "note": "In r²SCAN+rVV10 the cell's moment is 4 μB at the upper landing and 2 at the top, so the barrier assumes that the spin changes freely on the way. The finer k-mesh moved r²SCAN+rVV10's barrier from 2.81 to 3.16 eV, so it probably depends on the cell's size too. On that mesh the guest leaves a band partly filled, which at this coverage costs an energy that a lone atom wouldn't pay.", "r²SCAN+rVV10": 3.16, "HSE06+rVV10": 3.36, "rev-vdW-DF2": 2.63, "RPBE": 2.55}, {"member": "Mn", "note": "The finer k-mesh moved r²SCAN+rVV10's binding energy from 3.10 to 2.81 eV, so it probably depends on the cell's size too.", "r²SCAN+rVV10": 2.89, "HSE06+rVV10": 2.98, "rev-vdW-DF2": 2.55, "RPBE": 2.52}, {"member": "Fe", "r²SCAN+rVV10": 2.81, "HSE06+rVV10": 2.73, "rev-vdW-DF2": 2.58, "RPBE": 2.61}, {"member": "Co", "note": "In r²SCAN+rVV10 the cell's moment is 3 μB at the upper landing and 1 at the top, so the barrier assumes that the spin changes freely on the way.", "r²SCAN+rVV10": 2.2, "HSE06+rVV10": 2.4, "rev-vdW-DF2": 1.81, "RPBE": 1.98}, {"member": "Ni", "r²SCAN+rVV10": 2.54, "HSE06+rVV10": 2.49, "rev-vdW-DF2": 2.3, "RPBE": 2.35}, {"member": "Cu", "note": "The finer k-mesh moved r²SCAN+rVV10's barrier from 2.32 to 2.60 eV, so it probably depends on the cell's size too. On that mesh the guest leaves a band partly filled, which at this coverage costs an energy that a lone atom wouldn't pay.", "r²SCAN+rVV10": 2.6, "HSE06+rVV10": 2.57, "rev-vdW-DF2": 2.32, "RPBE": 2.38}, {"member": "Zn", "note": "The finer k-mesh moved r²SCAN+rVV10's binding energy from 0.57 to 0.33 eV, so it probably depends on the cell's size too. On that mesh the guest leaves a band partly filled, which at this coverage costs an energy that a lone atom wouldn't pay.", "r²SCAN+rVV10": 2.75, "HSE06+rVV10": 2.71, "rev-vdW-DF2": 2.49, "RPBE": 2.54}, {"member": "Ga", "note": "The finer k-mesh moved r²SCAN+rVV10's barrier from 3.85 to 4.33 eV, so it probably depends on the cell's size too. On that mesh the guest leaves a band partly filled, which at this coverage costs an energy that a lone atom wouldn't pay.", "r²SCAN+rVV10": 4.33, "HSE06+rVV10": 4.4, "rev-vdW-DF2": 4.17, "RPBE": 4.13}, {"member": "Sr", "note": "In r²SCAN+rVV10 the cell's moment is 2 μB at the upper landing and 0 at the top, so the barrier assumes that the spin changes freely on the way. The finer k-mesh moved r²SCAN+rVV10's barrier from 5.18 to 5.57 eV, so it probably depends on the cell's size too. On that mesh the guest leaves a band partly filled, which at this coverage costs an energy that a lone atom wouldn't pay.", "r²SCAN+rVV10": 5.57, "HSE06+rVV10": 5.53, "rev-vdW-DF2": 5.07, "RPBE": 4.83}, {"member": "Zr", "note": "The finer k-mesh moved r²SCAN+rVV10's binding energy from 5.85 to 5.39 eV, so it probably depends on the cell's size too.", "r²SCAN+rVV10": 2.58, "HSE06+rVV10": 2.52, "rev-vdW-DF2": 2.22, "RPBE": 2.16}, {"member": "Nb", "note": "The finer k-mesh moved r²SCAN+rVV10's binding energy from 5.40 to 5.00 eV, so it probably depends on the cell's size too.", "r²SCAN+rVV10": 2.5, "HSE06+rVV10": 2.57, "rev-vdW-DF2": 2.18, "RPBE": 2.15}, {"member": "Mo", "note": "The finer k-mesh moved r²SCAN+rVV10's binding energy from 3.92 to 3.56 eV, so it probably depends on the cell's size too.", "r²SCAN+rVV10": 2.63, "HSE06+rVV10": 2.67, "rev-vdW-DF2": 2.36, "RPBE": 2.36}, {"member": "Rh", "note": "The finer k-mesh moved r²SCAN+rVV10's barrier from 2.11 to 2.42 eV, so it probably depends on the cell's size too.", "r²SCAN+rVV10": 2.42, "HSE06+rVV10": 2.56, "rev-vdW-DF2": 2.12, "RPBE": 2.1}, {"member": "Pd", "note": "The finer k-mesh moved r²SCAN+rVV10's barrier from 2.42 to 2.72 eV, so it probably depends on the cell's size too.", "r²SCAN+rVV10": 2.72, "HSE06+rVV10": 2.78, "rev-vdW-DF2": 2.49, "RPBE": 2.54}, {"member": "Ag", "note": "The finer k-mesh moved r²SCAN+rVV10's barrier from 2.68 to 2.95 eV, so it probably depends on the cell's size too. On that mesh the guest leaves a band partly filled, which at this coverage costs an energy that a lone atom wouldn't pay.", "r²SCAN+rVV10": 2.95, "HSE06+rVV10": 2.99, "rev-vdW-DF2": 2.68, "RPBE": 2.8}, {"member": "Cd", "note": "In r²SCAN+rVV10 the cell's moment is 0 μB at the upper landing and 2 at the top, so the barrier assumes that the spin changes freely on the way. The finer k-mesh moved r²SCAN+rVV10's binding energy from 0.35 to 0.30 eV, so it probably depends on the cell's size too. The finer k-mesh moved r²SCAN+rVV10's barrier from 3.56 to 4.01 eV, so it probably depends on the cell's size too.", "r²SCAN+rVV10": 4.01, "HSE06+rVV10": 4.04, "rev-vdW-DF2": 3.9, "RPBE": 3.98}, {"member": "In", "note": "The finer k-mesh moved r²SCAN+rVV10's barrier from 4.79 to 5.21 eV, so it probably depends on the cell's size too. On that mesh the guest leaves a band partly filled, which at this coverage costs an energy that a lone atom wouldn't pay.", "r²SCAN+rVV10": 5.21, "HSE06+rVV10": 5.19, "rev-vdW-DF2": 4.93, "RPBE": 4.77}, {"member": "Sn", "note": "In r²SCAN+rVV10 the cell's moment is 2 μB at the upper landing and 0 at the top, so the barrier assumes that the spin changes freely on the way. The finer k-mesh moved r²SCAN+rVV10's binding energy from 2.73 to 2.45 eV, so it probably depends on the cell's size too. On that mesh the guest leaves a band partly filled, which at this coverage costs an energy that a lone atom wouldn't pay.", "r²SCAN+rVV10": 4.08, "HSE06+rVV10": 3.83, "rev-vdW-DF2": 3.92, "RPBE": 3.85}, {"member": "Sb", "note": "The finer k-mesh moved r²SCAN+rVV10's binding energy from 0.75 to 0.55 eV, so it probably depends on the cell's size too. On that mesh the guest leaves a band partly filled, which at this coverage costs an energy that a lone atom wouldn't pay.", "r²SCAN+rVV10": 2.9, "HSE06+rVV10": 2.73, "rev-vdW-DF2": 2.75, "RPBE": 2.54}, {"member": "Cs", "note": "The finer k-mesh moved r²SCAN+rVV10's barrier from 7.36 to 7.85 eV, so it probably depends on the cell's size too. On that mesh the guest leaves a band partly filled, which at this coverage costs an energy that a lone atom wouldn't pay.", "r²SCAN+rVV10": 7.85, "HSE06+rVV10": 7.81, "rev-vdW-DF2": 7.24, "RPBE": 6.87}, {"member": "Hf", "note": "The finer k-mesh moved r²SCAN+rVV10's binding energy from 5.98 to 5.52 eV, so it probably depends on the cell's size too.", "r²SCAN+rVV10": 2.29, "HSE06+rVV10": 2.22, "rev-vdW-DF2": 2.01, "RPBE": 1.91}, {"member": "Ta", "note": "The finer k-mesh moved r²SCAN+rVV10's binding energy from 6.21 to 5.79 eV, so it probably depends on the cell's size too.", "r²SCAN+rVV10": 1.94, "HSE06+rVV10": 1.89, "rev-vdW-DF2": 1.73, "RPBE": 1.67}, {"member": "Re", "note": "The finer k-mesh moved r²SCAN+rVV10's binding energy from 4.65 to 4.38 eV, so it probably depends on the cell's size too.", "r²SCAN+rVV10": 1.77, "HSE06+rVV10": 1.77, "rev-vdW-DF2": 1.57, "RPBE": 1.51}, {"member": "Ir", "note": "The finer k-mesh moved r²SCAN+rVV10's barrier from 1.72 to 2.03 eV, so it probably depends on the cell's size too.", "r²SCAN+rVV10": 2.03, "HSE06+rVV10": 2.08, "rev-vdW-DF2": 1.81, "RPBE": 1.77}, {"member": "Pt", "note": "The finer k-mesh moved r²SCAN+rVV10's barrier from 1.97 to 2.30 eV, so it probably depends on the cell's size too.", "r²SCAN+rVV10": 2.3, "HSE06+rVV10": 2.36, "rev-vdW-DF2": 2.09, "RPBE": 2.14}, {"member": "Au", "r²SCAN+rVV10": 2.18, "HSE06+rVV10": 2.08, "rev-vdW-DF2": 2.05, "RPBE": 2.16}, {"member": "Pb", "note": "In r²SCAN+rVV10 the cell's moment is 2 μB at the upper landing and 0 at the top, so the barrier assumes that the spin changes freely on the way. The finer k-mesh moved r²SCAN+rVV10's binding energy from 2.60 to 2.33 eV, so it probably depends on the cell's size too. On that mesh the guest leaves a band partly filled, which at this coverage costs an energy that a lone atom wouldn't pay. The finer k-mesh moved r²SCAN+rVV10's barrier from 4.29 to 4.59 eV, so it probably depends on the cell's size too. On that mesh the guest leaves a band partly filled, which at this coverage costs an energy that a lone atom wouldn't pay.", "r²SCAN+rVV10": 4.59, "HSE06+rVV10": 4.4, "rev-vdW-DF2": 4.32, "RPBE": 4.27}, {"member": "Bi", "note": "The finer k-mesh moved r²SCAN+rVV10's binding energy from 0.68 to 0.51 eV, so it probably depends on the cell's size too. On that mesh the guest leaves a band partly filled, which at this coverage costs an energy that a lone atom wouldn't pay. The finer k-mesh moved r²SCAN+rVV10's barrier from 3.16 to 3.55 eV, so it probably depends on the cell's size too. On that mesh the guest leaves a band partly filled, which at this coverage costs an energy that a lone atom wouldn't pay.", "r²SCAN+rVV10": 3.55, "HSE06+rVV10": 3.52, "rev-vdW-DF2": 3.27, "RPBE": 3.09}], "agreement": {"margin": 0.1, "all methods": {"on_each_member's_sign": {"agree": 37, "disagree": 0}, "on_each_pair's_order": {"agree": 563, "disagree": 9, "too_close_to_tell": 94}}, "HSE06+rVV10 against r²SCAN+rVV10": {"on_each_member's_sign": {"agree": 37, "disagree": 0}, "on_each_pair's_order": {"agree": 596, "disagree": 0, "too_close_to_tell": 70}, "mean_difference": -0.0165, "mean_absolute_difference_as_percent_of_the_mean_size": 2.5, "mean_absolute_difference_in_changes_between_members_as_percent_of_their_mean_size": 8.4}, "rev-vdW-DF2 against r²SCAN+rVV10": {"on_each_member's_sign": {"agree": 37, "disagree": 0}, "on_each_pair's_order": {"agree": 595, "too_close_to_tell": 70}, "mean_difference": -0.304, "mean_absolute_difference_as_percent_of_the_mean_size": 9.1, "mean_absolute_difference_in_changes_between_members_as_percent_of_their_mean_size": 9.4}, "RPBE against r²SCAN+rVV10": {"on_each_member's_sign": {"agree": 37, "disagree": 0}, "on_each_pair's_order": {"agree": 581, "too_close_to_tell": 83}, "mean_difference": -0.361, "mean_absolute_difference_as_percent_of_the_mean_size": 10.8, "mean_absolute_difference_in_changes_between_members_as_percent_of_their_mean_size": 15.9}}}, {"quantity": "the atom's binding energy in the deepest minimum that was found at the opening with the sheet's atoms in their places, from the free atom (positive where it binds), in eV", "methods_and_checks": ["Plane-wave PAW DFT in our DFT code, on a neutral, free-standing sheet. r²SCAN+rVV10 (in TaS₂ and NbS₂, rev-vdW-DF2) relaxed the minima and paths, which the learned potential PET-MAD-S 1.6 proposed, and the other functionals are single points at its structures. The barriers are unchecked, as we found no measured one for a metal's passage through a known opening. Against related measurements, mostly on supported sheets or bulk crystals, r²SCAN+rVV10 missed two of our marks. Taking a top under the free atom's energy plus 0.3 eV as passable, it gave 4 of 5 reported outcomes (3 of them inferred with DFT's help), but not the only one that was blocked, Au at bilayer silica. For K on graphene it gave a binding 46% (0.46 eV) stronger, and a height just over 7% lower, than those on graphite, against marks of 25% and 7%. It met our marks on 6 bond lengths in graphene's holes (1.2% off on average; 4 are EXAFS fits of N-doped carbon powders) and on adatoms' sites and magnetism (5 of 6 right, but not Co's site). The search can miss a lower path or minimum. A second one, with other random starts and twice the effort, moved 5 of 58 random cases' barriers by over 0.1 eV: one down by 0.4 eV (53%), and four up by 8 to 14%. Another learned potential led DFT to a barrier over 0.1 eV lower in 2 of 27 (by 4 to 5%), and to such a deeper minimum in 1 of 28 (by 7% of its binding). Cells about twice as large moved 10 barriers by 0.05 eV on average (1.5% of their mean, but 45% of the smallest), and their binding energies by up to 7%, though the cases that depend most on the k-mesh weren't among them. In 4 cases VASP, on the same structures, differed by up to 0.02 eV in the barrier (at most 8%) and up to 0.13 eV in the binding energy (29% of that one)."], "members": [{"member": "Li", "note": "The finer k-mesh moved r²SCAN+rVV10's barrier from 3.42 to 3.70 eV, so it probably depends on the cell's size too. On that mesh the guest leaves a band partly filled, which at this coverage costs an energy that a lone atom wouldn't pay.", "r²SCAN+rVV10": 3.06, "HSE06+rVV10": 2.95, "rev-vdW-DF2": 3.03, "RPBE": 2.83}, {"member": "Na", "note": "The finer k-mesh moved r²SCAN+rVV10's barrier from 4.40 to 4.80 eV, so it probably depends on the cell's size too. On that mesh the guest leaves a band partly filled, which at this coverage costs an energy that a lone atom wouldn't pay.", "r²SCAN+rVV10": 2.62, "HSE06+rVV10": 2.45, "rev-vdW-DF2": 2.45, "RPBE": 2.24}, {"member": "Mg", "note": "The finer k-mesh moved r²SCAN+rVV10's binding energy from 2.25 to 2.00 eV, so it probably depends on the cell's size too. On that mesh the guest leaves a band partly filled, which at this coverage costs an energy that a lone atom wouldn't pay. The finer k-mesh moved r²SCAN+rVV10's barrier from 3.38 to 3.71 eV, so it probably depends on the cell's size too. On that mesh the guest leaves a band partly filled, which at this coverage costs an energy that a lone atom wouldn't pay.", "HSE06+rVV10": 1.65, "rev-vdW-DF2": 1.72, "RPBE": 1.46}, {"member": "Al", "note": "The finer k-mesh moved r²SCAN+rVV10's barrier from 2.57 to 2.88 eV, so it probably depends on the cell's size too. On that mesh the guest leaves a band partly filled, which at this coverage costs an energy that a lone atom wouldn't pay.", "r²SCAN+rVV10": 2.58, "HSE06+rVV10": 2.54, "rev-vdW-DF2": 2.67, "RPBE": 2.27}, {"member": "K", "note": "The finer k-mesh moved r²SCAN+rVV10's barrier from 5.86 to 6.33 eV, so it probably depends on the cell's size too. On that mesh the guest leaves a band partly filled, which at this coverage costs an energy that a lone atom wouldn't pay.", "r²SCAN+rVV10": 3.01, "HSE06+rVV10": 2.84, "rev-vdW-DF2": 2.83, "RPBE": 2.54}, {"member": "Ca", "note": "The finer k-mesh moved r²SCAN+rVV10's barrier from 4.43 to 4.82 eV, so it probably depends on the cell's size too. On that mesh the guest leaves a band partly filled, which at this coverage costs an energy that a lone atom wouldn't pay.", "r²SCAN+rVV10": 4.15, "HSE06+rVV10": 3.66, "rev-vdW-DF2": 3.87, "RPBE": 3.44}, {"member": "Sc", "note": "The finer k-mesh moved r²SCAN+rVV10's binding energy from 5.36 to 4.83 eV, so it probably depends on the cell's size too. On that mesh the guest leaves a band partly filled, which at this coverage costs an energy that a lone atom wouldn't pay.", "r²SCAN+rVV10": 4.83, "HSE06+rVV10": 4.34, "rev-vdW-DF2": 4.92, "RPBE": 4.41}, {"member": "Ti", "note": "The finer k-mesh moved r²SCAN+rVV10's binding energy from 4.95 to 4.59 eV, so it probably depends on the cell's size too. On that mesh the guest leaves a band partly filled, which at this coverage costs an energy that a lone atom wouldn't pay.", "r²SCAN+rVV10": 4.59, "HSE06+rVV10": 4.24, "rev-vdW-DF2": 5.17, "RPBE": 4.59}, {"member": "V", "note": "The finer k-mesh moved r²SCAN+rVV10's binding energy from 4.19 to 3.76 eV, so it probably depends on the cell's size too. On that mesh the guest leaves a band partly filled, which at this coverage costs an energy that a lone atom wouldn't pay.", "r²SCAN+rVV10": 3.76, "HSE06+rVV10": 3.38, "rev-vdW-DF2": 4.24, "RPBE": 3.67}, {"member": "Cr", "note": "The finer k-mesh moved r²SCAN+rVV10's barrier from 2.81 to 3.16 eV, so it probably depends on the cell's size too. On that mesh the guest leaves a band partly filled, which at this coverage costs an energy that a lone atom wouldn't pay.", "r²SCAN+rVV10": 2.77, "HSE06+rVV10": 2.5, "rev-vdW-DF2": 3.01, "RPBE": 2.47}, {"member": "Mn", "note": "The finer k-mesh moved r²SCAN+rVV10's binding energy from 3.10 to 2.81 eV, so it probably depends on the cell's size too.", "r²SCAN+rVV10": 2.81, "HSE06+rVV10": 2.33, "rev-vdW-DF2": 2.95, "RPBE": 2.48}, {"member": "Fe", "r²SCAN+rVV10": 3.97, "HSE06+rVV10": 3.05, "rev-vdW-DF2": 4.23, "RPBE": 3.58}, {"member": "Co", "r²SCAN+rVV10": 3.91, "HSE06+rVV10": 2.98, "rev-vdW-DF2": 4.3, "RPBE": 3.45}, {"member": "Ni", "r²SCAN+rVV10": 4.5, "HSE06+rVV10": 3.58, "rev-vdW-DF2": 4.71, "RPBE": 3.96}, {"member": "Cu", "note": "The finer k-mesh moved r²SCAN+rVV10's barrier from 2.32 to 2.60 eV, so it probably depends on the cell's size too. On that mesh the guest leaves a band partly filled, which at this coverage costs an energy that a lone atom wouldn't pay.", "r²SCAN+rVV10": 3.25, "HSE06+rVV10": 2.7, "rev-vdW-DF2": 2.86, "RPBE": 2.33}, {"member": "Zn", "note": "The finer k-mesh moved r²SCAN+rVV10's binding energy from 0.57 to 0.33 eV, so it probably depends on the cell's size too. On that mesh the guest leaves a band partly filled, which at this coverage costs an energy that a lone atom wouldn't pay.", "r²SCAN+rVV10": 0.33, "HSE06+rVV10": 0.07, "rev-vdW-DF2": -0.05, "RPBE": -0.39}, {"member": "Ga", "note": "The finer k-mesh moved r²SCAN+rVV10's barrier from 3.85 to 4.33 eV, so it probably depends on the cell's size too. On that mesh the guest leaves a band partly filled, which at this coverage costs an energy that a lone atom wouldn't pay.", "r²SCAN+rVV10": 2.47, "HSE06+rVV10": 2.43, "rev-vdW-DF2": 2.52, "RPBE": 2.07}, {"member": "Sr", "note": "The finer k-mesh moved r²SCAN+rVV10's barrier from 5.18 to 5.57 eV, so it probably depends on the cell's size too. On that mesh the guest leaves a band partly filled, which at this coverage costs an energy that a lone atom wouldn't pay.", "r²SCAN+rVV10": 4.14, "HSE06+rVV10": 3.74, "rev-vdW-DF2": 3.79, "RPBE": 3.36}, {"member": "Zr", "note": "The finer k-mesh moved r²SCAN+rVV10's binding energy from 5.85 to 5.39 eV, so it probably depends on the cell's size too.", "r²SCAN+rVV10": 5.39, "HSE06+rVV10": 5.57, "rev-vdW-DF2": 5.96, "RPBE": 5.26}, {"member": "Nb", "note": "The finer k-mesh moved r²SCAN+rVV10's binding energy from 5.40 to 5.00 eV, so it probably depends on the cell's size too.", "r²SCAN+rVV10": 5.0, "HSE06+rVV10": 5.02, "rev-vdW-DF2": 5.78, "RPBE": 4.92}, {"member": "Mo", "note": "The finer k-mesh moved r²SCAN+rVV10's binding energy from 3.92 to 3.56 eV, so it probably depends on the cell's size too.", "r²SCAN+rVV10": 3.56, "HSE06+rVV10": 3.51, "rev-vdW-DF2": 4.62, "RPBE": 3.62}, {"member": "Rh", "note": "The finer k-mesh moved r²SCAN+rVV10's barrier from 2.11 to 2.42 eV, so it probably depends on the cell's size too.", "r²SCAN+rVV10": 4.52, "HSE06+rVV10": 4.22, "rev-vdW-DF2": 4.96, "RPBE": 3.97}, {"member": "Pd", "note": "The finer k-mesh moved r²SCAN+rVV10's barrier from 2.42 to 2.72 eV, so it probably depends on the cell's size too.", "r²SCAN+rVV10": 3.95, "HSE06+rVV10": 3.5, "rev-vdW-DF2": 3.68, "RPBE": 2.8}, {"member": "Ag", "note": "The finer k-mesh moved r²SCAN+rVV10's barrier from 2.68 to 2.95 eV, so it probably depends on the cell's size too. On that mesh the guest leaves a band partly filled, which at this coverage costs an energy that a lone atom wouldn't pay.", "r²SCAN+rVV10": 1.73, "HSE06+rVV10": 1.56, "rev-vdW-DF2": 1.49, "RPBE": 0.87}, {"member": "Cd", "note": "The finer k-mesh moved r²SCAN+rVV10's binding energy from 0.35 to 0.30 eV, so it probably depends on the cell's size too. The finer k-mesh moved r²SCAN+rVV10's barrier from 3.56 to 4.01 eV, so it probably depends on the cell's size too.", "r²SCAN+rVV10": 0.3, "HSE06+rVV10": 0.22, "rev-vdW-DF2": 0.18, "RPBE": -0.22}, {"member": "In", "note": "The finer k-mesh moved r²SCAN+rVV10's barrier from 4.79 to 5.21 eV, so it probably depends on the cell's size too. On that mesh the guest leaves a band partly filled, which at this coverage costs an energy that a lone atom wouldn't pay.", "r²SCAN+rVV10": 2.48, "HSE06+rVV10": 2.42, "rev-vdW-DF2": 2.49, "RPBE": 1.99}, {"member": "Sn", "note": "The finer k-mesh moved r²SCAN+rVV10's binding energy from 2.73 to 2.45 eV, so it probably depends on the cell's size too. On that mesh the guest leaves a band partly filled, which at this coverage costs an energy that a lone atom wouldn't pay.", "r²SCAN+rVV10": 2.45, "HSE06+rVV10": 2.33, "rev-vdW-DF2": 2.68, "RPBE": 2.09}, {"member": "Sb", "note": "The finer k-mesh moved r²SCAN+rVV10's binding energy from 0.75 to 0.55 eV, so it probably depends on the cell's size too. On that mesh the guest leaves a band partly filled, which at this coverage costs an energy that a lone atom wouldn't pay.", "r²SCAN+rVV10": 0.55, "HSE06+rVV10": 0.51, "rev-vdW-DF2": 0.77, "RPBE": 0.25}, {"member": "Cs", "note": "The finer k-mesh moved r²SCAN+rVV10's barrier from 7.36 to 7.85 eV, so it probably depends on the cell's size too. On that mesh the guest leaves a band partly filled, which at this coverage costs an energy that a lone atom wouldn't pay.", "r²SCAN+rVV10": 3.21, "HSE06+rVV10": 3.07, "rev-vdW-DF2": 3.02, "RPBE": 2.67}, {"member": "Hf", "note": "The finer k-mesh moved r²SCAN+rVV10's binding energy from 5.98 to 5.52 eV, so it probably depends on the cell's size too.", "r²SCAN+rVV10": 5.52, "HSE06+rVV10": 5.39, "rev-vdW-DF2": 5.61, "RPBE": 4.97}, {"member": "Ta", "note": "The finer k-mesh moved r²SCAN+rVV10's binding energy from 6.21 to 5.79 eV, so it probably depends on the cell's size too.", "r²SCAN+rVV10": 5.79, "HSE06+rVV10": 5.67, "rev-vdW-DF2": 6.09, "RPBE": 5.33}, {"member": "Re", "note": "The finer k-mesh moved r²SCAN+rVV10's binding energy from 4.65 to 4.38 eV, so it probably depends on the cell's size too.", "r²SCAN+rVV10": 4.38, "HSE06+rVV10": 4.14, "rev-vdW-DF2": 4.84, "RPBE": 3.95}, {"member": "Ir", "note": "The finer k-mesh moved r²SCAN+rVV10's barrier from 1.72 to 2.03 eV, so it probably depends on the cell's size too.", "r²SCAN+rVV10": 5.26, "HSE06+rVV10": 5.13, "rev-vdW-DF2": 5.63, "RPBE": 4.57}, {"member": "Pt", "note": "The finer k-mesh moved r²SCAN+rVV10's barrier from 1.97 to 2.30 eV, so it probably depends on the cell's size too.", "r²SCAN+rVV10": 4.98, "HSE06+rVV10": 4.8, "rev-vdW-DF2": 4.96, "RPBE": 3.97}, {"member": "Au", "r²SCAN+rVV10": 1.66, "HSE06+rVV10": 1.49, "rev-vdW-DF2": 1.52, "RPBE": 0.68}, {"member": "Pb", "note": "The finer k-mesh moved r²SCAN+rVV10's binding energy from 2.60 to 2.33 eV, so it probably depends on the cell's size too. On that mesh the guest leaves a band partly filled, which at this coverage costs an energy that a lone atom wouldn't pay. The finer k-mesh moved r²SCAN+rVV10's barrier from 4.29 to 4.59 eV, so it probably depends on the cell's size too. On that mesh the guest leaves a band partly filled, which at this coverage costs an energy that a lone atom wouldn't pay.", "r²SCAN+rVV10": 2.33, "HSE06+rVV10": 2.24, "rev-vdW-DF2": 2.59, "RPBE": 1.99}, {"member": "Bi", "note": "The finer k-mesh moved r²SCAN+rVV10's binding energy from 0.68 to 0.51 eV, so it probably depends on the cell's size too. On that mesh the guest leaves a band partly filled, which at this coverage costs an energy that a lone atom wouldn't pay. The finer k-mesh moved r²SCAN+rVV10's barrier from 3.16 to 3.55 eV, so it probably depends on the cell's size too. On that mesh the guest leaves a band partly filled, which at this coverage costs an energy that a lone atom wouldn't pay.", "r²SCAN+rVV10": 0.51, "HSE06+rVV10": 0.51, "rev-vdW-DF2": 0.76, "RPBE": 0.25}]}]}